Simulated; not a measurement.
{"formula": "Y2RuSi2", "space_group": "P4/mbm", "property": "plasma frequency and Fermi velocity", "method": {"name": "r²SCAN", "program": "The DFT code and BoltzTraP2 26.3.1", "known_error": "In our tests on 28 metals, its plasma frequencies missed the measured ones by 13% in the median and were mostly too high, most of all in the magnets Fe and FeSn, at 1.7 and 2.6 times the measured."}, "notes": ["BoltzTraP2 interpolated the bands from 704 irreducible k-points. The sums over the Fermi surface are at 300 K, without spin–orbit coupling. The plasma frequency is Drude's, unscreened. All electrons are taken to have one mean free path λ, which isn't calculated. Correlations that make electrons heavier are left out."], "values": {"plasma_frequency_eV": 3.2, "rms_fermi_velocity_1e5_m_per_s": 4.16, "resistivity_times_mean_free_path_1e-16_ohm_m2": 20.9, "lowest_plasma_frequency_eV": 2.51, "highest_plasma_frequency_eV": 4.26, "resistivity_times_mean_free_path_along_best_axis_1e-16_ohm_m2": 13.0, "resistivity_times_mean_free_path_along_worst_axis_1e-16_ohm_m2": 30.1}, "structure": {"cell": {"a": 6.664, "c": 4.308}, "sites": [["Y", "4g", 0.1762, 0.6762, 0], ["Ru", "2b", 0, 0, 0.5], ["Si", "4h", 0.3697, 0.8697, 0.5]], "relaxed_in": "r²SCAN", "starting_structure": "a calculated one from the Alexandria database"}, "ground_state": {"method": "r²SCAN", "program": "dft", "energy_above_hull_meV_per_atom": 110, "magnetic_order": "none"}, "notes_on_the_results": {"notes": ["The plasma frequency is 2.51 eV in the ab plane and 4.26 along c, with a root mean square of 3.20. On their own k-mesh, these sums have 0.43 states per eV and atom at the Fermi level.", "The resistivity times λ is 30.1 × 10⁻¹⁶ Ω m² in the ab plane and 13.0 along c, with a harmonic mean of 20.9.", "The remaining notes are on the crystal's structure and ground state.", "The crystal lies 110 meV per atom above another structure of this formula, one built by analogy with a form of Y₂RuGe₂, in space group C2/m."]}, "run_times": {"this_property": ["r²SCAN single point with band energies (10 atoms, 216 k-points, bands at 54 k-points): 23 s on 4 vCPUs (Intel Xeon).", "r²SCAN single point with band energies, 6 runs (10 atoms, 216 k-points): from 7 s (bands at 120 k-points) to 20 s (bands at 320 k-points) on 16 vCPUs (Intel Xeon), summing to 91 s.", "BoltzTraP2, band interpolation and Boltzmann transport, 4 runs (10 atoms, 8 bands): from 2 s (54 irreducible k-points) to 6 s (704 irreducible k-points) on 4 vCPUs (AMD EPYC), summing to 13 s.", "Together these used 27 vCPU-minutes."]}}